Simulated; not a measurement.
{"material": "amorphous Si₅₈Ge₃₀Zr₁₂ oxide", "nominal_atomic_percent": {"Ge": 10.0, "O": 66.67, "Si": 19.33, "Zr": 4.0}, "how_its_cells_were_made": "The learned potential PET-MAD-S 1.6 cooled 6 melts of about 100 atoms (starting temperature 3900 to 4300 K) at 86 to 94 K/ps, with its pressure corrected to DFT's, to 45% of their starting temperature, and then to 300 K in a few ps. VASP, in r²SCAN+rVV10 without spin, then relaxed each glass's atoms and volume at 0 K. Springs kept the hot anions from pairing. So fast a quench leaves more disorder than a real glass has, and the composition may really crystallise or unmix.", "cell": "Number 4 of 6. One cell's values scatter about the glass's.", "atoms_in_the_cell": {"Ge": 10, "O": 66, "Si": 19, "Zr": 4}, "structure": {"method": "A learned potential's quench, last relaxed in r²SCAN+rVV10 by our DFT code.", "cubic_cell_side_angstrom": 11.487, "positions_angstrom": {"Ge": [[7.17, 0.5, 5.89], [9.02, 7.9, 7.52], [8.09, 11.18, 10.15], [4.31, 9.14, 0.71], [5.71, 0.43, 3.0], [5.96, 7.12, 10.25], [9.88, 1.97, 5.82], [4.95, 4.36, 11.21], [10.14, 5.34, 8.76], [0.21, 0.9, 3.77]], "O": [[4.9, 0.41, 9.49], [5.08, 8.56, 10.72], [7.05, 10.56, 8.87], [5.21, 8.79, 2.17], [0.24, 10.31, 8.83], [1.37, 2.24, 0.96], [0.3, 11.42, 11.34], [9.57, 4.91, 0.41], [8.78, 9.93, 11.12], [11.04, 0.72, 2.18], [7.65, 7.56, 10.36], [3.57, 3.85, 0.74], [4.58, 3.9, 6.94], [1.55, 11.33, 3.94], [5.85, 0.64, 7.05], [0.81, 7.8, 8.41], [9.7, 8.58, 9.04], [5.18, 6.01, 5.18], [5.74, 5.88, 0.01], [2.73, 6.26, 10.95], [3.34, 1.68, 10.92], [0.19, 5.16, 4.23], [8.92, 6.19, 7.84], [10.96, 6.09, 10.1], [2.77, 5.24, 4.9], [1.63, 7.14, 3.38], [2.53, 10.82, 10.01], [7.64, 8.45, 1.36], [4.67, 3.69, 4.04], [5.84, 1.67, 1.82], [10.35, 0.59, 4.84], [7.31, 8.42, 3.91], [9.3, 0.6, 9.33], [9.8, 3.44, 4.89], [9.85, 7.58, 0.41], [7.57, 8.1, 6.61], [5.66, 6.65, 8.6], [10.45, 2.3, 0.08], [0.02, 5.25, 7.68], [1.77, 3.86, 10.3], [6.14, 3.1, 11.13], [4.65, 9.9, 7.83], [3.21, 1.29, 5.48], [5.49, 9.3, 5.48], [4.19, 4.5, 9.63], [9.55, 3.79, 9.19], [1.17, 6.85, 6.03], [2.74, 8.55, 1.04], [10.44, 8.72, 6.77], [10.46, 3.58, 2.4], [4.12, 11.38, 3.42], [3.93, 5.89, 2.61], [0.45, 6.04, 1.08], [6.89, 10.7, 2.7], [7.26, 0.73, 11.27], [10.9, 2.12, 7.18], [3.67, 7.75, 6.75], [2.47, 5.75, 8.25], [8.18, 2.78, 1.26], [7.84, 10.45, 5.57], [3.1, 10.15, 5.64], [4.34, 10.89, 0.44], [0.68, 2.56, 4.07], [6.25, 1.25, 4.55], [0.88, 1.35, 9.36], [8.26, 1.7, 6.43]], "Si": [[6.88, 2.05, 0.62], [3.78, 0.18, 10.61], [1.0, 11.31, 9.86], [4.17, 9.22, 6.43], [11.14, 8.93, 8.27], [4.21, 5.28, 4.08], [9.64, 3.43, 1.03], [1.11, 6.45, 7.57], [0.09, 1.26, 0.76], [10.62, 6.16, 0.2], [3.01, 11.41, 4.64], [8.51, 8.37, 0.0], [11.04, 3.74, 3.89], [7.06, 9.01, 5.38], [2.69, 5.16, 9.82], [1.43, 6.14, 4.6], [5.61, 11.08, 8.33], [6.76, 9.06, 2.52], [2.47, 2.91, 11.46]], "Zr": [[10.53, 2.07, 9.09], [4.54, 5.95, 7.1], [2.34, 6.68, 1.53], [4.7, 2.56, 5.61]]}}, "density": {"method": "The volume that VASP's r²SCAN+rVV10 gave after the learned potential's quench.", "known_error": "It was 4% from the measured density (root mean square) in 45 oxide glasses and dense films.", "g_per_cm3": 2.94}, "thermal_conductivity": {"method": "Calculated by the harmonic theory of Allen and Feldman, in r²SCAN+rVV10 without spin, by our plane-wave PAW DFT code. That relaxed the cell's atoms again at its volume, to 0.003 eV/Å, and found its force constants by perturbation theory, at 500 eV and Γ. They were interpolated to 4×4×4 wavevectors, with the long-ranged forces of the Born charges. A mode's diffusivity sums its couplings to the others by the heat flux, and we gave that sum's delta function a Gaussian's standard deviation of 1.4 meV, which is four spacings of the lower half of the modes. The modes have Bose–Einstein statistics, and the structure is frozen at every temperature. Anharmonicity, the long free paths of sound waves, any electrons' heat and a film's interfaces are left out.", "known_error": "It usually reads low, and it failed its check on films. For about 55 bulk oxide glasses at room temperature, it gave a median 0.8 of the measured value, and 0.65 to 1.1 for eight in ten. About a quarter of those were measured as diffusivities, which we multiplied by our own heat capacities. For 19 oxide and nitride films the median was 0.8 too, but that range was 0.5 to 1.6, and it predicted the changes between one laboratory's films no better than assuming none. In–Zn and In–Ga–Zn oxides read 0.45 to 0.75, and no oxide of Hf or Zr could be checked. Other temperatures are nearly unchecked, and the cold values can be much lower still, as Si₃N₄'s was at 100 K.", "at_300_k_w_per_m_k": 0.621, "along_x_y_and_z_at_300_k_w_per_m_k": [0.573, 0.634, 0.656], "by_temperature_w_per_m_k": {"100 K": 0.359, "150 K": 0.465, "200 K": 0.534, "250 K": 0.584, "300 K": 0.621, "400 K": 0.674, "500 K": 0.707, "600 K": 0.729}}, "dielectric_response": {"method": "Perturbation theory in r²SCAN+rVV10 by our DFT code, on a shifted 2×2×2 mesh, with the ions' part from the harmonic modes at Γ. One soft mode can dominate that part in a cell.", "known_error": "These weren't themselves checked against measurements. In 356 oxide cells both constants were a median 2% above those of a method in VASP, whose static constant erred by about 25% against measured oxides. That one was 1.6 to 1.8 times too high for five of nine films with much La or Zr, and only 0.4 to 0.6 of the four highest measured constants, those of Nb₂O₅, SrTa₂O₆, LaLuO₃ and a bismuth borate.", "electronic_dielectric_constant": 2.46, "static_dielectric_constant": 5.19, "mean_born_charges_e": {"Ge": 3.22, "O": -1.7, "Si": 3.3, "Zr": 4.36}}, "run_times": ["r²SCAN+rVV10 relaxation, perturbation theory with a field and Allen–Feldman sums in our DFT code (99 atoms): 541 s on 16 vCPUs (AMD EPYC)."]}